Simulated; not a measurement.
{"formula": "Ni2MnSn", "space_group": "Fm-3m", "property": "the formation energy and the cohesive energy", "method": {"name": "the RPA on formation and cohesion, starting from the crystal as relaxed in r²SCAN", "program": "VASP 6.6.1", "as_run": ["VASP calculated the energy by the RPA, with exact exchange, on r²SCAN's orbitals, for the structure that r²SCAN relaxed, and moved no atom."], "by_quantity": ["formation energy: RPA; from α-Mn and white Sn", "cohesive energy: RPA"], "in_general": "Exact exchange plus correlation in the random-phase approximation (RPA), on r²SCAN's orbitals, for the relaxed crystal, its elements and most free atoms, without vibrations. It takes metals and magnets. In our tests it missed 41 measured formation enthalpies by 0.05 eV per atom on average, and r²SCAN by 0.07. Twelve light insulators' cohesive energies were 0.1 to 0.4 eV per atom below the measurements in Goldzak et al. (2022). VASP gives the exchange and correlation energies. In a second check, our DFT code repeats them for the crystal and most elements, but no free atom. Our own scripts combine and extrapolate runs with several cutoffs, k-meshes, boxes and frozen cores.", "caveats": ["In our two tests on magnetic alloys the RPA was no surer than r²SCAN: both came within 0.02 eV per atom of CoPt's measured formation enthalpy, and bound FePt about 0.1 too strongly.", "The error is judged from the changes with the k-mesh and from tests against a second program. The cohesive energy's error also has an allowance for the free atoms, which is largest, and partly a guess, for an open d shell. Both errors leave out the RPA's own error.", "The RPA's orbitals, r²SCAN's and not PBEsol's, were chosen here partly because they matched measured energies and volumes slightly better, in tests that may have included this crystal."]}, "notes": ["VASP calculated the energy by the RPA, with exact exchange, on r²SCAN's orbitals, for the structure that r²SCAN relaxed, and moved no atom.", "In our two tests on magnetic alloys the RPA was no surer than r²SCAN: both came within 0.02 eV per atom of CoPt's measured formation enthalpy, and bound FePt about 0.1 too strongly.", "Each code has its own such shift, which cancels in a formation energy as far as the atoms keep their elements' moments.", "The error is judged from the changes with the k-mesh and from tests against a second program. The cohesive energy's error also has an allowance for the free atoms, which is largest, and partly a guess, for an open d shell. Both errors leave out the RPA's own error. The calculations went as far as 125 k-points for Ni₂MnSn."], "structure": {"cell": {"a": 6.019}, "sites": [["Ni", "8c", 0.25, 0.25, 0.25], ["Mn", "4a", 0, 0, 0], ["Sn", "4b", 0.5, 0.5, 0.5]], "relaxed_in": "r²SCAN", "starting_structure": "a measured one from the Crystallography Open Database"}, "values": {"formation_energy_by_the_RPA_in_eV_per_atom": "-0.26 (from α-Mn and white Sn)", "cohesive_energy_by_the_RPA_in_eV_per_atom": 3.82}, "notes_on_the_results": {"notes": ["Formation energy by the RPA: −0.26 ± 0.04 eV per atom, from ferromagnetic fcc Ni (space group Fm-3m), α-Mn (space group I-43m) and white Sn (space group I4_1/amd), whose energies were found beforehand. r²SCAN makes the moments of metallic Ni too large, so the magnetic part of its energy is the RPA's on PBEsol's orbitals, which in VASP changes the metal's energy by only 0.001 eV for each Ni atom. That form of Mn is over our size limit for this set-up of the RPA, so its energy is taken as that of antiferromagnetic γ-Mn (space group I4/mmm), less the 64 meV per atom by which PBE puts that above it. r²SCAN makes the moments of metallic Mn too large, so the magnetic part of its energy is the RPA's on PBEsol's orbitals, which in VASP lowers the metal's energy by 0.03 eV for each Mn atom. Solid Ni and Sn are as r²SCAN+rVV10 relaxed them, and Mn as PBE did.", "r²SCAN itself gives a formation energy of −0.241 eV per atom, from antiferromagnetic δ-Mn (space group Im-3m, lower in r²SCAN than its usual form) and grey Sn (space group Fd-3m).", "Cohesive energy by the RPA: 3.82 ± 0.31 eV per atom, from free atoms, without zero-point motion. For comparison, it gives 4.3 ± 0.6 for ferromagnetic fcc Ni, 2.46 for α-Mn and 3.28 for white Sn, in eV per atom.", "r²SCAN itself gives a cohesive energy of 4.19 eV per atom. All of these leave out spin–orbit coupling, which lowers a free atom of Sn, whose shell is open. That alone would make a measured cohesive energy lower, by up to about 0.12 eV per atom.", "Ni₂MnSn was run with spin, in the magnetic order that it was relaxed in, and r²SCAN's orbitals give it up to 3.8 μB on an atom.", "The energy of Ni₂MnSn is lowered by an estimated 0.01 eV per atom, in step with its pure elements' when their magnetism is taken from PBEsol's orbitals, which give truer moments."], "on_the_method": {"uncertainty_of_the_calculation": {"formation energy": "0.04 eV per atom", "cohesive energy": "0.31 eV per atom"}}}, "run_times": {"this_calculation": ["Choice of k-meshes: 2 s on 4 vCPUs (AMD EPYC).", "VASP, r²SCAN ground state, 2 runs (4 atoms, spin-polarised): 30 s (3×3×3 k-mesh) and 4.4 min (18×18×18 k-mesh) on 16 vCPUs (AMD EPYC).", "VASP, RPA@r²SCAN total energy with its ground state (4 atoms, 3×3×3 k-mesh, 460 eV cutoff, all bands, 307 eV response cutoff, spin-polarised): 9.7 min on 32 vCPUs (Intel Xeon).", "VASP, EXX@r²SCAN energy with its ground state, 2 runs (4 atoms, 3×3×3 k-mesh, spin-polarised): 33 to 57 s each on 16 vCPUs.", "VASP, RPA@r²SCAN total energy at reduced cutoffs with its ground state, 2 runs (4 atoms, 380 eV cutoff, bands to 220 eV, 150 eV response cutoff, spin-polarised): 2.7 min (3×3×3 k-mesh) and 8.7 min (4×4×4 k-mesh) on 16 vCPUs (AMD EPYC).", "VASP, RPA@r²SCAN total energy at reduced cutoffs with its ground state (4 atoms, 5×5×5 k-mesh, 380 eV cutoff, bands to 220 eV, 150 eV response cutoff, spin-polarised): 9.9 min on 32 vCPUs (Intel Xeon).", "Together these used 15 vCPU-hours."]}}